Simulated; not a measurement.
{"material": "amorphous SiO₂/largely crystalline HfO₂ with an oxide layer of 50% Dy and 50% Sn", "family": "dipole layers between amorphous silica and largely crystalline hafnia", "design": {"dopant": "Sn", "codopant": "Dy", "share": 50}, "added_cations_1e14_per_cm2": {"Dy": 3.63, "Sn": 3.63}, "method": "Learned potentials made this structure. NEP89 quenched the two films, and PET-MAD relaxed them, and then, with every mass set to 25 u, melted the middle of the stack at 5000 K, held it at 3200 K for 4.5 ps, cooled it to 1400 K in 9 ps and then to 100 K, and relaxed it. r²SCAN in our DFT code at 500 eV (PAW, Γ point, dipole correction) then relaxed it for up to 12 steps, towards 0.12 eV/Å. Atoms tagged 0 stayed where the potentials put them, and those tagged 2 moved as one body. The undoped stacks' and crystalline oxides' values were calculated beforehand in our DFT code, with the same PAW files. A threshold shift is the vacuum step of a blank, which is the same stack with a layer of HfO₂, less this stack's. The learned potential is poor for open 4f shells, so it melted Y in place of Dy, and only the DFT relaxation tells the two apart. There Dy is trivalent, with its 4f electrons held in the core, so their levels are left out of the gap.", "check_against_measurements": "This method missed its check: for six elements, differences between mean shifts were 0.32 V off, where 0.25 was allowed and predicting no change gives 0.44. That supports a large change's direction, and not its size. The other quantities are unchecked. Measured with Dy alone, in other stacks: about −0.25 V from a 1 nm cap, of which an unknown share reached the interface (Van Elshocht et al., Journal of Vacuum Science and Technology B 27, 209, 2009). No measured shift was compared for Sn.", "limits": "There is no silicon channel, gate metal or fixed charge, and the layer was put at the interface by hand. The potentials have no explicit long-range electrostatics. PET-MAD's energies favour large dipoles more than r²SCAN's do, so it probably exaggerates differences between layers. The slab's free faces can set its gap. The melt's height is fixed by an assumed volume for each oxide, which the added thickness mostly repeats.", "note": "This is one small glass. Its step scatters from glass to glass by 0.6 to 1.2 V, depending on the layer, so only the mean of many is a prediction. A state's shares are as our DFT code divides it among the atoms, and another division would give other shares.", "caution": "Some of these results are doubtful; see the notes after them.", "zero_of_the_shifts": "The blank only adds HfO₂ to HfO₂, which should shift nothing, yet its vacuum step lies 0.26 ± 0.05 V from that of the stack with no layer, for an unknown cause. So the zero of these shifts is unsure by about that much, and those from the blank were mostly more negative than the measured ones. This layer's mean shift is negative from the blank and positive from the stack with no layer, so the calculation doesn't show which way it moves a threshold.", "threshold_shift_of_all_cells_V": {"mean": -0.231, "standard_error": 0.069, "cells": 121, "mean_from_the_stack_with_no_layer": 0.03}, "r2SCAN": {"vacuum_step_hafnia_less_silica_eV": 0.332, "slab_gap_eV": 2.946, "highest_filled_state_shares": {"O": 0.95, "Si": 0.0, "Hf": 0.04, "Sn": 0.01, "Dy": 0.0}, "lowest_empty_state_shares": {"O": 0.61, "Si": 0.06, "Hf": 0.01, "Sn": 0.32, "Dy": 0.01}, "threshold_shift_V": -1.349, "largest_force_left_eV_per_angstrom": 0.084, "dopants": {"Dy": {"effective_coordination_number": 5.43, "oxygen_bond_angstrom": 2.281, "share_of_its_oxygens_on_Si": 0.68, "share_of_its_oxygens_on_Hf": 0.55}, "Sn": {"effective_coordination_number": 4.85, "oxygen_bond_angstrom": 2.005, "share_of_its_oxygens_on_Si": 0.47, "share_of_its_oxygens_on_Hf": 0.53}}, "Si_O_Si_bridges": 38, "oxygens_on_one_Si": 20, "O_O_bonds": 0}, "structure_from_the_learned_potentials": {"cell_angstrom": [10.5, 10.5, 29.0], "elements": "O Si O O O Si Si Si Si O O Si O O O O Si O O O O O O Si O Si O O O O O Si O O O O Si O O Si O O Si O Si Si O O O Si Si Si Si O Si Si O Si O O O Si Si O O O O O O O O O O Hf O O O Hf Hf Hf O O O Hf O O O O Hf Hf Hf Hf O Hf Hf O O O O O Hf Hf O O O Hf Hf Hf O O O O O O O Hf O O O O O O O Hf O O Hf Hf Hf O O Hf O O O O Hf O O O O O O Hf O O Sn Dy Dy O Dy O O O Sn Dy O O O Sn O Sn O O O O", "tags": "1001110111111100000110001101011101111010101110000101000111010000011100012222111221212111111121221122212122212222111211122112121221112211221122121111111111111111111111", "positions_angstrom": [[1.466, 0.389, 11.377], [4.524, 10.298, 5.727], [1.972, 4.996, 6.273], [3.387, 10.334, 9.896], [4.465, 4.854, 10.609], [4.205, 4.703, 12.244], [3.104, 3.962, 6.843], [2.951, 7.546, 12.981], [6.371, 7.764, 10.192], [1.133, 8.884, 9.685], [1.489, 7.492, 13.638], [8.948, 8.014, 11.464], [4.376, 0.285, 13.54], [7.446, 4.237, 10.836], [4.598, 0.019, 7.365], [3.506, 0.895, 5.064], [0.924, 6.164, 6.738], [7.426, 4.479, 6.12], [9.435, 8.549, 8.437], [6.516, 6.542, 14.338], [6.394, 9.026, 13.366], [1.912, 10.171, 6.669], [0.801, 6.593, 8.308], [9.848, 1.529, 6.071], [8.275, 7.168, 12.634], [10.439, 4.426, 15.84], [3.828, 8.836, 5.503], [6.3, 2.124, 11.91], [4.62, 3.964, 6.176], [3.444, 6.052, 12.617], [2.859, 8.495, 11.653], [0.096, 7.725, 9.214], [3.237, 8.404, 8.022], [7.839, 3.564, 13.658], [10.357, 6.026, 15.907], [5.129, 6.148, 16.541], [2.147, 9.579, 10.72], [7.57, 10.186, 7.32], [4.532, 3.902, 15.909], [2.565, 8.672, 6.547], [7.73, 8.584, 10.521], [9.697, 3.078, 6.478], [6.917, 3.539, 12.295], [5.839, 7.227, 11.638], [5.031, 9.468, 14.187], [2.15, 1.126, 5.947], [9.974, 0.565, 7.384], [9.91, 5.659, 6.354], [6.497, 2.114, 6.707], [4.401, 3.914, 9.333], [7.138, 0.727, 6.137], [6.716, 7.444, 13.064], [8.919, 4.444, 6.826], [8.658, 4.427, 8.445], [4.135, 9.626, 8.65], [7.376, 4.884, 9.373], [5.387, 8.774, 9.362], [3.732, 5.344, 16.547], [6.092, 4.233, 8.322], [9.762, 9.248, 12.078], [2.488, 2.455, 6.843], [8.942, 10.105, 8.203], [6.124, 3.7, 6.779], [1.508, 7.546, 6.064], [8.492, 1.073, 5.292], [2.688, 5.373, 15.263], [8.9, 0.394, 9.627], [9.912, 7.072, 10.526], [3.309, 4.565, 8.308], [6.03, 0.002, 5.191], [0.724, 1.404, 5.214], [4.379, 2.389, 9.615], [3.529, 2.836, 22.118], [5.279, 3.952, 22.399], [0.032, 5.362, 21.918], [5.272, 5.323, 23.868], [10.418, 4.301, 18.535], [8.735, 3.017, 18.517], [6.89, 5.527, 19.626], [7.032, 1.369, 23.509], [7.03, 0.113, 21.927], [8.543, 4.215, 20.191], [1.778, 0.073, 23.881], [5.067, 2.67, 17.596], [7.026, 8.086, 22.11], [0.364, 9.845, 18.334], [1.803, 9.436, 20.316], [8.847, 9.342, 16.77], [1.734, 8.315, 18.501], [3.603, 0.177, 19.802], [10.451, 5.79, 19.836], [1.68, 3.046, 18.452], [3.517, 5.363, 21.918], [10.492, 0.036, 16.435], [8.783, 3.951, 22.402], [8.776, 5.326, 23.869], [1.882, 1.478, 19.804], [5.239, 4.277, 20.301], [8.784, 0.074, 23.879], [5.28, 0.074, 23.882], [5.277, 9.204, 22.409], [3.579, 5.502, 19.884], [3.526, 0.112, 21.925], [10.426, 7.275, 18.384], [0.032, 2.836, 22.12], [3.523, 6.614, 23.503], [1.78, 3.954, 22.406], [0.05, 0.529, 19.865], [0.031, 0.114, 21.921], [0.025, 8.088, 22.113], [5.283, 2.516, 23.929], [1.772, 7.767, 23.933], [1.23, 3.725, 16.554], [3.435, 4.538, 18.043], [5.307, 9.64, 20.378], [3.531, 1.367, 23.509], [6.888, 6.428, 9.341], [5.709, 4.534, 12.845], [6.834, 4.027, 18.046], [1.782, 2.516, 23.936], [5.277, 7.764, 23.931], [0.279, 3.891, 14.299], [8.751, 9.526, 20.084], [7.024, 6.617, 23.498], [10.452, 1.748, 17.984], [7.022, 5.362, 21.913], [7.134, 0.161, 16.443], [8.777, 9.204, 22.405], [0.031, 1.365, 23.509], [3.42, 3.328, 12.674], [1.891, 6.725, 19.835], [6.992, 0.335, 19.772], [7.033, 2.837, 22.115], [8.773, 7.766, 23.93], [5.101, 6.728, 19.491], [1.885, 4.146, 20.236], [1.775, 9.204, 22.406], [3.525, 8.087, 22.119], [7.252, 6.809, 17.919], [7.568, 1.374, 18.019], [1.776, 5.324, 23.88], [8.781, 2.517, 23.936], [8.622, 6.725, 20.062], [0.025, 6.618, 23.503], [1.215, 8.899, 16.261], [3.97, 8.213, 14.056], [1.499, 7.054, 15.548], [4.326, 1.471, 11.719], [6.714, 4.862, 15.553], [2.81, 6.918, 17.187], [2.482, 2.919, 14.966], [9.508, 2.009, 12.285], [6.783, 9.503, 18.212], [8.996, 3.709, 16.207], [9.468, 2.353, 14.234], [5.205, 8.005, 17.635], [8.825, 1.611, 20.089], [5.884, 1.708, 16.145], [5.174, 1.444, 19.28], [8.61, 8.168, 18.484], [3.496, 9.381, 18.303], [9.962, 0.49, 11.261], [0.754, 1.337, 15.011], [8.72, 0.836, 15.312], [3.13, 2.034, 17.37], [5.541, 9.493, 15.754]]}, "structure_after_r2SCAN": {"cell_angstrom": [10.5, 10.5, 29.0], "elements": "O Si O O O Si Si Si Si O O Si O O O O Si O O O O O O Si O Si O O O O O Si O O O O Si O O Si O O Si O Si Si O O O Si Si Si Si O Si Si O Si O O O Si Si O O O O O O O O O O Hf O O O Hf Hf Hf O O O Hf O O O O Hf Hf Hf Hf O Hf Hf O O O O O Hf Hf O O O Hf Hf Hf O O O O O O O Hf O O O O O O O Hf O O Hf Hf Hf O O Hf O O O O Hf O O O O O O Hf O O Sn Dy Dy O Dy O O O Sn Dy O O O Sn O Sn O O O O", "tags": "1001110111111100000110001101011101111010101110000101000111010000011100012222111221212111111121221122212122212222111211122112121221112211221122121111111111111111111111", "positions_angstrom": [[1.413, 0.534, 11.233], [4.524, 10.298, 5.727], [1.972, 4.996, 6.273], [3.342, 10.418, 9.8], [4.397, 4.861, 10.577], [3.976, 4.84, 12.184], [3.104, 3.962, 6.843], [2.774, 7.688, 12.857], [6.395, 7.802, 10.128], [1.101, 8.982, 9.578], [1.286, 7.81, 13.434], [8.959, 8.12, 11.45], [4.136, 0.298, 13.22], [7.288, 4.377, 10.813], [4.598, 0.019, 7.365], [3.506, 0.895, 5.064], [0.924, 6.164, 6.738], [7.426, 4.479, 6.12], [9.435, 8.549, 8.437], [6.416, 6.814, 14.29], [6.267, 9.195, 13.183], [1.912, 10.171, 6.669], [0.801, 6.593, 8.308], [9.848, 1.529, 6.071], [8.249, 7.337, 12.635], [9.892, 4.895, 15.637], [3.828, 8.836, 5.503], [5.975, 2.353, 11.859], [4.62, 3.964, 6.176], [3.171, 6.186, 12.426], [2.803, 8.602, 11.509], [0.111, 7.754, 9.209], [3.237, 8.404, 8.022], [7.584, 3.773, 13.535], [9.874, 6.501, 15.63], [4.689, 6.61, 16.332], [2.093, 9.698, 10.614], [7.57, 10.186, 7.32], [4.093, 4.349, 15.747], [2.565, 8.672, 6.547], [7.748, 8.624, 10.458], [9.697, 3.078, 6.478], [6.626, 3.742, 12.241], [5.856, 7.256, 11.555], [4.857, 9.578, 13.95], [2.15, 1.126, 5.947], [9.974, 0.565, 7.384], [9.91, 5.659, 6.354], [6.497, 2.114, 6.707], [4.411, 3.923, 9.303], [7.138, 0.727, 6.137], [6.668, 7.619, 12.983], [8.919, 4.444, 6.826], [8.658, 4.427, 8.445], [4.135, 9.626, 8.65], [7.355, 4.943, 9.329], [5.391, 8.806, 9.331], [3.303, 5.805, 16.367], [6.092, 4.233, 8.322], [9.734, 9.395, 12.038], [2.488, 2.455, 6.843], [8.942, 10.105, 8.203], [6.124, 3.7, 6.779], [1.508, 7.546, 6.064], [8.492, 1.073, 5.292], [2.239, 5.772, 15.099], [8.862, 0.433, 9.59], [9.959, 7.161, 10.562], [3.309, 4.565, 8.308], [6.03, 0.002, 5.191], [0.724, 1.404, 5.214], [4.343, 2.391, 9.49], [2.984, 3.362, 21.909], [4.734, 4.478, 22.19], [-0.512, 5.888, 21.708], [4.728, 5.849, 23.659], [9.903, 4.783, 18.394], [8.205, 3.521, 18.317], [6.36, 6.03, 19.45], [6.487, 1.895, 23.3], [6.485, 0.639, 21.718], [7.971, 4.716, 19.971], [1.233, 0.599, 23.672], [4.604, 3.063, 17.376], [6.482, 8.612, 21.901], [-0.073, 10.346, 18.113], [1.28, 9.918, 20.101], [8.364, 9.819, 16.622], [1.245, 8.788, 18.292], [3.052, 0.641, 19.61], [9.949, 6.3, 19.643], [1.15, 3.545, 18.264], [2.973, 5.889, 21.708], [10.028, 0.443, 16.244], [8.238, 4.477, 22.193], [8.231, 5.852, 23.66], [1.358, 1.965, 19.569], [4.713, 4.787, 20.097], [8.24, 0.6, 23.67], [4.735, 0.6, 23.673], [4.732, 9.73, 22.2], [3.065, 5.986, 19.682], [2.981, 0.638, 21.716], [9.913, 7.772, 18.17], [-0.513, 3.362, 21.911], [2.978, 7.14, 23.294], [1.235, 4.48, 22.197], [-0.496, 1.022, 19.648], [-0.514, 0.64, 21.712], [-0.519, 8.614, 21.904], [4.738, 3.042, 23.719], [1.227, 8.292, 23.723], [0.668, 4.207, 16.381], [2.926, 5.023, 17.839], [4.776, 10.134, 20.158], [2.986, 1.893, 23.3], [6.896, 6.491, 9.223], [5.452, 4.748, 12.86], [6.269, 4.502, 17.836], [1.237, 3.042, 23.727], [4.732, 8.29, 23.722], [-0.215, 4.317, 14.127], [8.239, 10.041, 19.858], [6.48, 7.143, 23.289], [9.903, 2.24, 17.795], [6.477, 5.888, 21.704], [6.676, 0.631, 16.249], [8.233, 9.73, 22.196], [-0.513, 1.891, 23.3], [3.143, 3.504, 12.598], [1.38, 7.22, 19.613], [6.437, 0.842, 19.571], [6.489, 3.363, 21.906], [8.228, 8.292, 23.72], [4.564, 7.233, 19.291], [1.367, 4.654, 20.028], [1.23, 9.73, 22.197], [2.98, 8.613, 21.91], [6.736, 7.294, 17.765], [6.939, 1.922, 17.805], [1.231, 5.85, 23.67], [8.236, 3.043, 23.726], [8.12, 7.234, 19.887], [-0.519, 7.144, 23.293], [0.702, 9.313, 15.993], [3.857, 8.273, 13.903], [1.053, 7.464, 15.347], [4.012, 1.661, 11.628], [6.284, 5.156, 15.496], [2.361, 7.402, 16.963], [2.063, 3.379, 14.928], [9.375, 2.217, 12.071], [6.278, 10.003, 18.012], [8.456, 4.268, 16.12], [9.201, 2.654, 13.992], [4.708, 8.474, 17.445], [8.275, 2.102, 19.866], [5.319, 2.078, 15.873], [4.593, 1.93, 19.091], [8.092, 8.646, 18.312], [2.982, 9.869, 18.073], [9.908, 0.628, 11.215], [0.378, 1.727, 14.816], [8.301, 1.279, 15.137], [2.601, 2.556, 17.081], [5.263, 9.792, 15.516]]}, "notes_on_the_results": {"known_limit": "Where our DFT code holds a lanthanide's 4f shell in the core, it uses pslibrary's PAW files with an added f projector. That projector was set by agreement with VASP, so a repeat in VASP isn't wholly independent. "}, "run_times": ["melt and quench of 2 cells with the learned potential PET-MAD, 64 runs (166 atoms): 2,540 to 7,335 s each on 4 vCPUs (AMD EPYC, Intel Xeon).", "r²SCAN relaxation in our DFT code, 127 runs (166 atoms): 110 to 2,167 s each on 16 vCPUs (AMD EPYC, Intel Xeon).", "HSE06 single point in our DFT code, 3 runs (166 atoms): 571 to 743 s each on 16 vCPUs (AMD EPYC)."]}